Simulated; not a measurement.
{"film": "amorphous In–Ga–Zn oxide (In:Ga:Zn = 1:2:1)", "defect": "two H in an oxygen vacancy", "method": "Plane-wave PAW DFT in VASP 6.6.1, with the potentials In_d, Ga_d_GW, Zn, O and H, at 450 eV, in a periodic amorphous cell of about 72 metal atoms, made self-consistent at the one k-point (¼, ¼, ¼). Each run begins with a rough one in PBEsol, which in a charged cell gives a BRMIX warning, as it starts from neutral atoms. Every run is a single point at a structure that r²SCAN relaxed in our DFT code, in a cell that a learned potential had quenched. A defect's structure is a minimum from a search about one site. It needn't be the lowest there, nor its charge the stable one. The cell has one defect for about 100 O, and a uniform background cancels any charge. Its O are matched to the perfect film's by the least movement, which also names any vacant site, and a distance from the defect is from the nearest of that site and its H. r²SCAN and LAK are meta-GGAs, and HSE06 is a screened hybrid. A quadrupole coupling, as NMR sees it, is C_Q = eQV_zz/h, where V_zz is the largest principal value in size of the electric field gradient at the nucleus, with the atoms at rest and no spin. η is that tensor's asymmetry, from 0 to 1, and near 1 the sign of C_Q means little. Q is 2.85783 for ²H, −25.58 for ¹⁷O, 772 for ¹¹⁵In, 107 for ⁷¹Ga and 122 for ⁶⁷Zn, in mb (Pyykkö, Mol. Phys. 116, 1328, 2018), the last good to 8%. The cores are frozen, so their polarisation is left out. The atoms described are any H, any hydroxyl's O, the nearest metal to any H on metal and, where electrons are trapped, the nearby metal or pair of metals whose spheres gain most s electrons in r²SCAN. Beside an H, those must also match the metals that hold the electrons in our DFT code. If that leaves no O or no metal, the most changed one is added, which is that within 4 Å whose 1s level the defect moves most, up or down. In, Ga and Zn count as bonded to O within 2.65, 2.35 and 2.5 Å, and to H within 2.45, 2.2 and 2.25, and H to O within 1.3.", "film's_making": "The film is modelled by 8 cubic, periodic and stoichiometric cells of 171 atoms, with no surface and no hydrogen of their own. A learned potential cooled each from a melt, at 10 K/ps from 1,900 to 700 K, at no pressure. r²SCAN relaxed the cells to zero pressure, though a cube keeps a shear stress of about 1 GPa, and aged them: it put a vacancy (neutral, and +2) or a proton at each O, or a hydride beside each metal atom, relaxed, undid that and relaxed again, and kept any form that was over 0.04 eV lower with no O–O or metal–metal bond. A wider search can still find lower ones. A sputtered or ALD film isn't made so, and its structure may differ.", "known_errors": "Against PySCF's r²SCAN with all electrons in 11 small molecules, the gradients at In, Ga and Zn were on average 10 to 12% too small with the usual potentials, and 2 to 4% with semicore ones, which free the next s and p shells. With either they were about 4% too small at O, and 3% too large at H. In four cells of amorphous InGaZnO₄, semicore potentials raised In's by 10%, Ga's by 9% and Zn's by 4%. No value here is corrected for that. In five defects' cells with the usual potentials, a cutoff of 600 eV or four k-points moved an element's in r²SCAN by under 1% on average. No larger cell was tried, and no second code has repeated a film.", "lab_check": "Against seven measured couplings of Zn, Ga and O in crystalline oxides and hydroxides, r²SCAN's median miss was 20%, which misses our bar of 15%, LAK's 20% and HSE06's 18%. r²SCAN's were 20 to 26% too small at three Ga, 43% at the one Zn, and up to 17% too large at three O. With semicore potentials, which we tried afterwards, its median miss was 18%. We found none at In or H, or in a film.", "series": "Quadrupole couplings: pairs of H in oxygen vacancies in amorphous In–Ga–Zn oxide (In:Ga:Zn = 1:2:1)", "cell": {"name": "cell 7, site 159", "atoms_with_no_defect": "In18 Ga36 Zn18 O99", "side_Å": 12.81, "film's_density_g/cm³": 5.66}, "charge": "+2", "hydrogen_is": "one H on metal and a hydroxyl", "metals_about_the_vacant_site_in_the_perfect_film": "Ga2Zn", "atoms_within_4_Å_of_the_defect_or_described_below,_by_their_numbers_in_this_cell,_xyz_in_Å": "the vacant site: 0.11 -0.04 -0.06; H 170: 0.00 0.00 0.00; H 171: 0.64 -0.72 -4.40; O 162: 0.91 -1.64 -4.63; Ga 45: -1.29 -0.44 -0.78; O 161: 0.81 0.87 -3.57; O 78: -1.56 -0.56 -4.98; Zn 55: 2.05 -1.91 -3.04; Ga 25: 2.46 -1.63 -5.79; Zn 67: -1.18 1.05 -3.97; Zn 56: 0.30 -2.01 1.73; O 83: -0.28 2.54 -0.89; O 106: -0.79 -1.88 -1.87; O 122: -2.68 -0.19 0.49; Ga 30: 1.04 1.78 -1.92; O 141: 2.18 -1.50 -1.19; Ga 33: 0.04 2.61 0.96; In 14: -0.88 -2.27 -6.14; O 132: -0.48 -0.50 2.73; Zn 57: -1.82 -1.77 -3.40; O 148: 3.52 -1.23 -4.29; Ga 40: -2.03 0.34 2.12; O 126: 0.66 -1.39 5.44; O 121: 2.54 1.56 -1.00; O 117: -2.05 0.41 -2.24; Ga 31: 1.67 2.27 -4.55; O 115: -1.10 -2.93 0.60; O 156: -1.49 2.12 1.91; O 125: 1.74 2.19 1.61; O 158: -1.65 -3.42 -4.58; Ga 20: -0.53 -3.49 -1.04; In 15: 3.67 -0.13 -0.78; O 86: 2.61 -3.46 -5.86; O 77: 1.90 -3.12 1.11; O 109: 3.48 -0.74 5.84; O 85: 3.44 2.03 -4.79", "nuclei": [{"nucleus": "²H of atom 170", "is": "an H on metal", "neighbours_(and_how_many_O_each_metal_has)": "Ga at 1.57 Å (3 O); nearest O at 2.70 and 2.73 Å", "C_Q_MHz": {"r²SCAN": 0.07, "LAK": 0.072, "HSE06": 0.07}, "η": {"r²SCAN": 0.07, "LAK": 0.07, "HSE06": 0.07}}, {"nucleus": "²H of atom 171", "is": "a hydroxyl's H", "neighbours_(and_how_many_O_each_metal_has)": "nearest O at 0.985 and 1.80 Å; its O has Ga at 1.93 Å (4 O), Zn at 1.98 Å (4 O), In at 2.43 Å (6 O)", "C_Q_MHz": {"r²SCAN": 0.234, "LAK": 0.233, "HSE06": 0.235}, "η": {"r²SCAN": 0.03, "LAK": 0.03, "HSE06": 0.04}}, {"nucleus": "¹⁷O of atom 162", "is": "a hydroxyl's O", "neighbours_(and_how_many_O_each_metal_has)": "Ga at 1.93 Å (4 O), Zn at 1.98 Å (4 O), In at 2.43 Å (6 O); H at 0.985 Å", "from_the_defect_Å": 0.99, "in_the_perfect_film": "Ga at 1.81 Å (4 O), Zn at 1.88 Å (4 O), In at 2.14 Å (6 O)", "moved_from_there_Å": 0.23, "in_the_perfect_film_in_r²SCAN": {"C_Q_MHz": 5.37, "η": 0.14}, "C_Q_MHz": {"r²SCAN": -4.24, "LAK": -4.5, "HSE06": -4.29}, "η": {"r²SCAN": 0.46, "LAK": 0.46, "HSE06": 0.43}}, {"nucleus": "⁷¹Ga of atom 45", "is": "the nearest metal to an H on metal", "neighbours": "O at 1.86, 1.87 and 1.90 Å; H at 1.57 Å; nearest metal Zn at 2.99 Å", "from_the_defect_Å": 1.57, "in_the_perfect_film": "O at 1.84, 1.91, 1.92, 1.97 and 2.14 Å; nearest metal Ga at 2.92 Å", "moved_from_there_Å": 0.37, "in_the_perfect_film_in_r²SCAN": {"C_Q_MHz": 14.8, "η": 0.32}, "C_Q_MHz": {"r²SCAN": 27.8, "LAK": 27.9, "HSE06": 28.5}, "η": {"r²SCAN": 0.76, "LAK": 0.76, "HSE06": 0.75}}], "other_atoms_within_4_Å": {"columns": "the atom (and its neighbours), its distance from the defect in Å, C_Q in MHz in the perfect film in r²SCAN, the same here in r²SCAN, LAK and HSE06, and η here in r²SCAN", "rows": ["O 161 (Ga2Zn, was Ga2Zn2) 1.80 -4.20 -3.66 -3.65 -3.68 0.96", "O 78 (InZn3) 2.29 -2.51 -2.67 -2.50 -2.77 0.37", "Zn 55 (4 O) 2.29 -36.7 -28.6 -28.8 -29.8 0.92", "Ga 25 (4 O) 2.46 -18.2 -21.6 -21.8 -22.4 0.92", "Zn 67 (4 O) 2.57 -22.5 -22.0 -22.3 -23.1 0.29", "Zn 56 (4 O, was 6 O) 2.67 -21.4 -14.7 -15.0 -15.3 0.26", "O 83 (InGa2) 2.70 5.75 5.46 5.16 5.62 0.53", "O 106 (Ga2Zn, was Ga2Zn2) 2.73 1.05 3.80 3.52 3.96 0.38", "O 122 (Ga3) 2.73 5.75 5.85 5.47 6.04 0.12", "Ga 30 (4 O) 2.77 -11.0 27.9 28.1 28.9 0.28", "O 141 (InGaZn) 2.78 5.81 3.55 3.33 3.66 0.23", "Ga 33 (4 O) 2.78 13.2 -10.0 -10.0 -10.5 0.85", "In 14 (6 O) 2.79 171 -204 -201 -214 0.10", "O 132 (Ga2Zn) 2.82 5.61 5.90 5.54 6.09 0.43", "Zn 57 (5 O) 2.87 -22.1 -26.6 -26.9 -27.6 0.39", "O 148 (InGaZn2, was InGaZn) 2.92 -3.81 -2.75 -2.58 -2.93 0.36", "Ga 40 (4 O) 2.95 10.0 11.3 11.2 11.5 0.50", "O 126 (InGa2) 3.04 4.47 -3.11 -3.05 -3.16 0.80", "O 121 (InGa2) 3.06 3.84 4.78 4.39 5.03 0.86", "O 117 (Ga2Zn2) 3.07 3.62 4.11 3.84 4.27 0.62", "Ga 31 (4 O) 3.16 -20.5 22.7 22.6 23.3 0.14", "O 115 (Ga2Zn, was Ga3Zn) 3.19 3.41 5.99 5.70 6.11 0.07", "O 156 (Ga2Zn) 3.21 5.39 5.67 5.24 5.87 0.52", "O 125 (Ga2Zn) 3.23 5.57 5.47 5.13 5.59 0.57", "O 158 (InGaZn) 3.55 -3.63 -3.52 -3.32 -3.69 0.78", "Ga 20 (4 O) 3.64 -20.8 -18.8 -18.7 -19.6 0.92", "In 15 (5 O) 3.64 -84 134 133 144 0.88", "O 86 (Ga2Zn) 3.68 5.12 5.03 4.73 5.18 0.65", "O 77 (InGa2Zn) 3.75 1.06 -1.12 -1.07 -1.18 0.87", "O 109 (InGa2) 3.83 4.77 4.35 -4.10 4.56 1.00", "O 85 (Ga2Zn) 3.94 4.79 4.39 4.03 4.63 0.71"]}, "run_times": ["r²SCAN ground state, with core levels and field gradients, in VASP, 2 runs (171 to 172 atoms): 532 to 662 s each on 16 vCPUs (AMD EPYC, Intel Xeon).", "LAK ground state, with core levels and field gradients, in VASP (172 atoms): 1,187 s on 16 vCPUs (Intel Xeon).", "HSE06 ground state, with core levels and field gradients, in VASP (172 atoms): 3,313 s on 16 vCPUs (AMD EPYC)."]}